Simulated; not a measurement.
{"series": "Se on In in In₂O₃", "what_changes": "the dopant's concentration, and with it the shape of its ordered array", "about": "These values are gathered from the members' own records, and the series may have further members that aren't given here. A pair of members is compared in the methods that have both. The methods disagree on it if two put it in opposite orders, each by more than any stated margin, and it's otherwise too close to tell if one is within that margin. Signs are counted likewise. A percentage is null where the mean size is within the margin. Agreement between methods doesn't show that they're right.", "quantities": [{"quantity": "free electrons for each dopant, with holes negative", "methods_and_checks": ["Plane-wave PAW calculations in VASP 6.6.1 (our patched build) of ordered supercells with the undoped lattice, on r²SCAN's structures (with rVV10 in a layered host), with no spin–orbit coupling. Our own script unfolds their bands onto the host's."], "members": [{"member": "1.56% of the In sites (4.8×10²⁰ cm⁻³)", "note": "It takes the site In 24d, beside 6 O. It lowers its site's symmetry to the point group 1. Another site or form lies close, and the other methods might prefer it. ", "r²SCAN": 1.0, "TASK": 1.0, "LAK": 1.0}, {"member": "3.12% of the In sites (9.5×10²⁰ cm⁻³)", "note": "It takes the site In 24d, beside 6 O. It lowers its site's symmetry to the point group 1. Another site or form lies close, and the other methods might prefer it. ", "HSE06": 1.0, "r²SCAN": 1.0, "TASK": 1.0, "LAK": 1.0}, {"member": "6.25% of the In sites (1.9×10²¹ cm⁻³)", "note": "It takes the site In 24d, beside 6 O. It lowers its site's symmetry to the point group 1. Another site or form lies close, and the other methods might prefer it. ", "HSE06": 1.0, "r²SCAN": 1.0, "TASK": 1.0, "LAK": 1.0}], "agreement": {"margin": 0.15, "all methods": {"on_each_member's_sign": {"agree": 3, "disagree": 0}, "on_each_pair's_order": {"agree": 0, "disagree": 0, "too_close_to_tell": 3}}, "TASK against r²SCAN": {"on_each_member's_sign": {"agree": 3, "disagree": 0}, "on_each_pair's_order": {"agree": 0, "disagree": 0, "too_close_to_tell": 3}, "mean_difference": 0.0, "mean_absolute_difference_as_percent_of_the_mean_size": 0.0, "mean_absolute_difference_in_changes_between_members_as_percent_of_their_mean_size": null}, "LAK against r²SCAN": {"on_each_member's_sign": {"agree": 3, "disagree": 0}, "on_each_pair's_order": {"agree": 0, "disagree": 0, "too_close_to_tell": 3}, "mean_difference": 0.0, "mean_absolute_difference_as_percent_of_the_mean_size": 0.0, "mean_absolute_difference_in_changes_between_members_as_percent_of_their_mean_size": null}, "HSE06 against r²SCAN": {"on_each_member's_sign": {"agree": 2, "disagree": 0}, "on_each_pair's_order": {"agree": 0, "disagree": 0, "too_close_to_tell": 1}, "mean_difference": 0.0, "mean_absolute_difference_as_percent_of_the_mean_size": 0.0, "mean_absolute_difference_in_changes_between_members_as_percent_of_their_mean_size": null}}}, {"quantity": "the change in the gap between the host's band edges, at the undoped lattice, in eV", "methods_and_checks": ["Plane-wave PAW calculations in VASP 6.6.1 (our patched build) of ordered supercells with the undoped lattice, on r²SCAN's structures (with rVV10 in a layered host), with no spin–orbit coupling. Our own script unfolds their bands onto the host's. None of these functionals has the carriers' dynamical screening, which narrows a real doped crystal's gap, and only the hybrid has part of their exchange. The gap's narrowing by carriers missed our check: for Si in β-Ga₂O₃ and Zn in GaAs, HSE06 gave only about 12% of that inferred from measurements, and the meta-GGAs about 5%. For 11 isovalent dopants in tetrahedral hosts and In₂O₃, HSE06's change of gap, with the lattice free, always had the measured sign, and a median error of 0.02 eV, or 18% (15 to 34% in the meta-GGAs). It missed our check on the differences between one host's dopants. The array's shape matters. For 147 dopants in two shapes of cell, scaled to one concentration, r²SCAN's change of gap differed by a median of 0.012 eV (28% of it), and for one in ten by over 0.04 eV, or more than its own size. The edges are the host's own, at 0.19 of the way from Γ to H and at Γ, and each is the mean of any states that the dopant splits, at one k-point of the cell. Its own states, a split-off one or another valley may lie further into the gap."], "members": [{"member": "1.56% of the In sites (4.8×10²⁰ cm⁻³)", "note": "It takes the site In 24d, beside 6 O. It lowers its site's symmetry to the point group 1. Another site or form lies close, and the other methods might prefer it. ", "r²SCAN": 0.088, "TASK": 0.027, "LAK": 0.077}, {"member": "3.12% of the In sites (9.5×10²⁰ cm⁻³)", "note": "It takes the site In 24d, beside 6 O. It lowers its site's symmetry to the point group 1. Another site or form lies close, and the other methods might prefer it. ", "HSE06": 0.086, "r²SCAN": 0.207, "TASK": 0.093, "LAK": 0.19}, {"member": "6.25% of the In sites (1.9×10²¹ cm⁻³)", "note": "It takes the site In 24d, beside 6 O. It lowers its site's symmetry to the point group 1. Another site or form lies close, and the other methods might prefer it. ", "HSE06": 0.198, "r²SCAN": 0.412, "TASK": 0.23, "LAK": 0.376}], "agreement": {"margin": 0.01, "all methods": {"on_each_member's_sign": {"agree": 3, "disagree": 0}, "on_each_pair's_order": {"agree": 3, "disagree": 0}}, "TASK against r²SCAN": {"on_each_member's_sign": {"agree": 3, "disagree": 0}, "on_each_pair's_order": {"agree": 3, "disagree": 0}, "mean_difference": -0.119, "mean_absolute_difference_as_percent_of_the_mean_size": 50.5, "mean_absolute_difference_in_changes_between_members_as_percent_of_their_mean_size": 37.3}, "LAK against r²SCAN": {"on_each_member's_sign": {"agree": 3, "disagree": 0}, "on_each_pair's_order": {"agree": 3, "disagree": 0}, "mean_difference": -0.0213, "mean_absolute_difference_as_percent_of_the_mean_size": 9.1, "mean_absolute_difference_in_changes_between_members_as_percent_of_their_mean_size": 7.7}, "HSE06 against r²SCAN": {"on_each_member's_sign": {"agree": 2, "disagree": 0}, "on_each_pair's_order": {"agree": 1, "disagree": 0}, "mean_difference": -0.167, "mean_absolute_difference_as_percent_of_the_mean_size": 54.1, "mean_absolute_difference_in_changes_between_members_as_percent_of_their_mean_size": 45.4}}}, {"quantity": "the change in the gap once the lattice is free, in eV", "methods_and_checks": ["Plane-wave PAW calculations in VASP 6.6.1 (our patched build) of ordered supercells with the undoped lattice, on r²SCAN's structures (with rVV10 in a layered host), with no spin–orbit coupling. Our own script unfolds their bands onto the host's. None of these functionals has the carriers' dynamical screening, which narrows a real doped crystal's gap, and only the hybrid has part of their exchange. The gap's narrowing by carriers missed our check: for Si in β-Ga₂O₃ and Zn in GaAs, HSE06 gave only about 12% of that inferred from measurements, and the meta-GGAs about 5%. For 11 isovalent dopants in tetrahedral hosts and In₂O₃, HSE06's change of gap, with the lattice free, always had the measured sign, and a median error of 0.02 eV, or 18% (15 to 34% in the meta-GGAs). It missed our check on the differences between one host's dopants. The array's shape matters. For 147 dopants in two shapes of cell, scaled to one concentration, r²SCAN's change of gap differed by a median of 0.012 eV (28% of it), and for one in ten by over 0.04 eV, or more than its own size. The edges are the host's own, at 0.19 of the way from Γ to H and at Γ, and each is the mean of any states that the dopant splits, at one k-point of the cell. Its own states, a split-off one or another valley may lie further into the gap. To that is added the undoped host's change of gap, in r²SCAN, under the strain that would free the doped cell."], "members": [{"member": "1.56% of the In sites (4.8×10²⁰ cm⁻³)", "note": "It takes the site In 24d, beside 6 O. It lowers its site's symmetry to the point group 1. Another site or form lies close, and the other methods might prefer it. ", "r²SCAN": 0.072, "TASK": 0.011, "LAK": 0.061}, {"member": "3.12% of the In sites (9.5×10²⁰ cm⁻³)", "note": "It takes the site In 24d, beside 6 O. It lowers its site's symmetry to the point group 1. Another site or form lies close, and the other methods might prefer it. ", "HSE06": 0.053, "r²SCAN": 0.175, "TASK": 0.06, "LAK": 0.157}, {"member": "6.25% of the In sites (1.9×10²¹ cm⁻³)", "note": "It takes the site In 24d, beside 6 O. It lowers its site's symmetry to the point group 1. Another site or form lies close, and the other methods might prefer it. ", "HSE06": 0.131, "r²SCAN": 0.345, "TASK": 0.163, "LAK": 0.308}], "agreement": {"margin": 0.01, "all methods": {"on_each_member's_sign": {"agree": 3, "disagree": 0}, "on_each_pair's_order": {"agree": 3, "disagree": 0}}, "TASK against r²SCAN": {"on_each_member's_sign": {"agree": 3, "disagree": 0}, "on_each_pair's_order": {"agree": 3, "disagree": 0}, "mean_difference": -0.119, "mean_absolute_difference_as_percent_of_the_mean_size": 60.5, "mean_absolute_difference_in_changes_between_members_as_percent_of_their_mean_size": 44.3}, "LAK against r²SCAN": {"on_each_member's_sign": {"agree": 3, "disagree": 0}, "on_each_pair's_order": {"agree": 3, "disagree": 0}, "mean_difference": -0.022, "mean_absolute_difference_as_percent_of_the_mean_size": 11.1, "mean_absolute_difference_in_changes_between_members_as_percent_of_their_mean_size": 9.5}, "HSE06 against r²SCAN": {"on_each_member's_sign": {"agree": 2, "disagree": 0}, "on_each_pair's_order": {"agree": 1, "disagree": 0}, "mean_difference": -0.168, "mean_absolute_difference_as_percent_of_the_mean_size": 64.6, "mean_absolute_difference_in_changes_between_members_as_percent_of_their_mean_size": 54.1}}}, {"quantity": "the Fermi level's depth into the conduction band, in eV", "methods_and_checks": ["Plane-wave PAW calculations in VASP 6.6.1 (our patched build) of ordered supercells with the undoped lattice, on r²SCAN's structures (with rVV10 in a layered host), with no spin–orbit coupling. Our own script unfolds their bands onto the host's. The rise of the absorption edge, or of the Fermi level over the valence edge, missed our check: for 10 donors in oxides and GaN, HSE06's was always above the measured one, by a median of 0.24 eV, or 82%, and the meta-GGAs' by 0.23 to 0.29 eV. It had the right order in 39 of the 41 pairs of one lab's samples that differ by over 0.05 eV. Between two shapes of cell, for 120 donors and acceptors in r²SCAN, the dopant's effect on the Fermi level differed by a median of 0.006 eV (2% of its depth), and for one in ten by over 0.04 eV (9%). Its effect on the mass differed by under 4% of the mass for nine in ten."], "members": [{"member": "1.56% of the In sites (4.8×10²⁰ cm⁻³)", "note": "It takes the site In 24d, beside 6 O. It lowers its site's symmetry to the point group 1. Another site or form lies close, and the other methods might prefer it. ", "r²SCAN": 0.77, "TASK": 0.715, "LAK": 0.748}, {"member": "3.12% of the In sites (9.5×10²⁰ cm⁻³)", "note": "It takes the site In 24d, beside 6 O. It lowers its site's symmetry to the point group 1. Another site or form lies close, and the other methods might prefer it. ", "HSE06": 1.079, "r²SCAN": 1.025, "TASK": 0.99, "LAK": 1.007}, {"member": "6.25% of the In sites (1.9×10²¹ cm⁻³)", "note": "It takes the site In 24d, beside 6 O. It lowers its site's symmetry to the point group 1. Another site or form lies close, and the other methods might prefer it. ", "HSE06": 1.4, "r²SCAN": 1.275, "TASK": 1.279, "LAK": 1.264}], "agreement": {"margin": 0.03, "all methods": {"on_each_member's_sign": {"agree": 3, "disagree": 0}, "on_each_pair's_order": {"agree": 3, "disagree": 0}}, "TASK against r²SCAN": {"on_each_member's_sign": {"agree": 3, "disagree": 0}, "on_each_pair's_order": {"agree": 3, "disagree": 0}, "mean_difference": -0.0287, "mean_absolute_difference_as_percent_of_the_mean_size": 3.1, "mean_absolute_difference_in_changes_between_members_as_percent_of_their_mean_size": 11.7}, "LAK against r²SCAN": {"on_each_member's_sign": {"agree": 3, "disagree": 0}, "on_each_pair's_order": {"agree": 3, "disagree": 0}, "mean_difference": -0.017, "mean_absolute_difference_as_percent_of_the_mean_size": 1.7, "mean_absolute_difference_in_changes_between_members_as_percent_of_their_mean_size": 2.2}, "HSE06 against r²SCAN": {"on_each_member's_sign": {"agree": 2, "disagree": 0}, "on_each_pair's_order": {"agree": 1, "disagree": 0}, "mean_difference": 0.0895, "mean_absolute_difference_as_percent_of_the_mean_size": 7.8, "mean_absolute_difference_in_changes_between_members_as_percent_of_their_mean_size": 28.4}}}, {"quantity": "the electrons' optical mass, in free electron masses", "methods_and_checks": ["Plane-wave PAW calculations in VASP 6.6.1 (our patched build) of ordered supercells with the undoped lattice, on r²SCAN's structures (with rVV10 in a layered host), with no spin–orbit coupling. Our own script unfolds their bands onto the host's. The masses missed our check against measured plasma energies: for 10 pairs of host and dopant, HSE06's median error was 32%, and the meta-GGAs' 19 to 34%. In HSE06, Mo in In₂O₃ got no mass, and counts as a miss. P in Ge was within 1%, Sn in In₂O₃ about 10% too light, C in GaAs 45% too heavy, and Nb in SrTiO₃ 65% too light. Two labs' masses for Al in ZnO themselves differ by a factor of 1.8. Between two shapes of cell, for 120 donors and acceptors in r²SCAN, the dopant's effect on the Fermi level differed by a median of 0.006 eV (2% of its depth), and for one in ten by over 0.04 eV (9%). Its effect on the mass differed by under 4% of the mass for nine in ten."], "members": [{"member": "1.56% of the In sites (4.8×10²⁰ cm⁻³)", "note": "It takes the site In 24d, beside 6 O. It lowers its site's symmetry to the point group 1. Another site or form lies close, and the other methods might prefer it. ", "r²SCAN": 0.342, "TASK": 0.356, "LAK": 0.347}, {"member": "3.12% of the In sites (9.5×10²⁰ cm⁻³)", "note": "It takes the site In 24d, beside 6 O. It lowers its site's symmetry to the point group 1. Another site or form lies close, and the other methods might prefer it. ", "HSE06": 0.388, "r²SCAN": 0.412, "TASK": 0.418, "LAK": 0.416}, {"member": "6.25% of the In sites (1.9×10²¹ cm⁻³)", "note": "It takes the site In 24d, beside 6 O. It lowers its site's symmetry to the point group 1. Another site or form lies close, and the other methods might prefer it. ", "HSE06": 0.477, "r²SCAN": 0.523, "TASK": 0.526, "LAK": 0.526}], "agreement": {"margin": 0.04, "all methods": {"on_each_member's_sign": {"agree": 3, "disagree": 0}, "on_each_pair's_order": {"agree": 3, "disagree": 0}}, "TASK against r²SCAN": {"on_each_member's_sign": {"agree": 3, "disagree": 0}, "on_each_pair's_order": {"agree": 3, "disagree": 0}, "mean_difference": 0.00767, "mean_absolute_difference_as_percent_of_the_mean_size": 1.8, "mean_absolute_difference_in_changes_between_members_as_percent_of_their_mean_size": 6.1}, "LAK against r²SCAN": {"on_each_member's_sign": {"agree": 3, "disagree": 0}, "on_each_pair's_order": {"agree": 3, "disagree": 0}, "mean_difference": 0.004, "mean_absolute_difference_as_percent_of_the_mean_size": 0.9, "mean_absolute_difference_in_changes_between_members_as_percent_of_their_mean_size": 1.1}, "HSE06 against r²SCAN": {"on_each_member's_sign": {"agree": 2, "disagree": 0}, "on_each_pair's_order": {"agree": 1, "disagree": 0}, "mean_difference": -0.035, "mean_absolute_difference_as_percent_of_the_mean_size": 7.5, "mean_absolute_difference_in_changes_between_members_as_percent_of_their_mean_size": 19.8}}}, {"quantity": "the electrons' optical mass over that of the undoped host's rigid bands with as many, less one, in %", "methods_and_checks": ["Plane-wave PAW calculations in VASP 6.6.1 (our patched build) of ordered supercells with the undoped lattice, on r²SCAN's structures (with rVV10 in a layered host), with no spin–orbit coupling. Our own script unfolds their bands onto the host's. Between two shapes of cell, for 120 donors and acceptors in r²SCAN, the dopant's effect on the Fermi level differed by a median of 0.006 eV (2% of its depth), and for one in ten by over 0.04 eV (9%). Its effect on the mass differed by under 4% of the mass for nine in ten."], "members": [{"member": "1.56% of the In sites (4.8×10²⁰ cm⁻³)", "note": "It takes the site In 24d, beside 6 O. It lowers its site's symmetry to the point group 1. Another site or form lies close, and the other methods might prefer it. ", "r²SCAN": 4.0, "TASK": 3.0, "LAK": 4.0}, {"member": "3.12% of the In sites (9.5×10²⁰ cm⁻³)", "note": "It takes the site In 24d, beside 6 O. It lowers its site's symmetry to the point group 1. Another site or form lies close, and the other methods might prefer it. ", "HSE06": 4.0, "r²SCAN": 6.0, "TASK": 5.0, "LAK": 6.0}, {"member": "6.25% of the In sites (1.9×10²¹ cm⁻³)", "note": "It takes the site In 24d, beside 6 O. It lowers its site's symmetry to the point group 1. Another site or form lies close, and the other methods might prefer it. ", "HSE06": 9.0, "r²SCAN": 13.0, "TASK": 14.0, "LAK": 14.0}], "agreement": {"margin": 8.0, "all methods": {"on_each_member's_sign": {"agree": 1, "disagree": 0, "too_close_to_tell": 2}, "on_each_pair's_order": {"agree": 1, "disagree": 0, "too_close_to_tell": 2}}, "TASK against r²SCAN": {"on_each_member's_sign": {"agree": 1, "disagree": 0, "too_close_to_tell": 2}, "on_each_pair's_order": {"agree": 1, "disagree": 0, "too_close_to_tell": 2}, "mean_difference": -0.333, "mean_absolute_difference_as_percent_of_the_mean_size": null, "mean_absolute_difference_in_changes_between_members_as_percent_of_their_mean_size": null}, "LAK against r²SCAN": {"on_each_member's_sign": {"agree": 1, "disagree": 0, "too_close_to_tell": 2}, "on_each_pair's_order": {"agree": 1, "disagree": 0, "too_close_to_tell": 2}, "mean_difference": 0.333, "mean_absolute_difference_as_percent_of_the_mean_size": null, "mean_absolute_difference_in_changes_between_members_as_percent_of_their_mean_size": null}, "HSE06 against r²SCAN": {"on_each_member's_sign": {"agree": 1, "disagree": 0, "too_close_to_tell": 1}, "on_each_pair's_order": {"agree": 0, "disagree": 0, "too_close_to_tell": 1}, "mean_difference": -3.0, "mean_absolute_difference_as_percent_of_the_mean_size": 31.6, "mean_absolute_difference_in_changes_between_members_as_percent_of_their_mean_size": null}}}, {"quantity": "the rise of the vertical absorption edge with electrons, at the undoped lattice, in eV", "methods_and_checks": ["Plane-wave PAW calculations in VASP 6.6.1 (our patched build) of ordered supercells with the undoped lattice, on r²SCAN's structures (with rVV10 in a layered host), with no spin–orbit coupling. Our own script unfolds their bands onto the host's. None of these functionals has the carriers' dynamical screening, which narrows a real doped crystal's gap, and only the hybrid has part of their exchange. The rise of the absorption edge, or of the Fermi level over the valence edge, missed our check: for 10 donors in oxides and GaN, HSE06's was always above the measured one, by a median of 0.24 eV, or 82%, and the meta-GGAs' by 0.23 to 0.29 eV. It had the right order in 39 of the 41 pairs of one lab's samples that differ by over 0.05 eV."], "members": [{"member": "1.56% of the In sites (4.8×10²⁰ cm⁻³)", "note": "It takes the site In 24d, beside 6 O. It lowers its site's symmetry to the point group 1. Another site or form lies close, and the other methods might prefer it. ", "r²SCAN": 0.863, "TASK": 0.749, "LAK": 0.829}, {"member": "3.12% of the In sites (9.5×10²⁰ cm⁻³)", "note": "It takes the site In 24d, beside 6 O. It lowers its site's symmetry to the point group 1. Another site or form lies close, and the other methods might prefer it. ", "HSE06": 1.175, "r²SCAN": 1.244, "TASK": 1.098, "LAK": 1.206}, {"member": "6.25% of the In sites (1.9×10²¹ cm⁻³)", "note": "It takes the site In 24d, beside 6 O. It lowers its site's symmetry to the point group 1. Another site or form lies close, and the other methods might prefer it. ", "HSE06": 1.619, "r²SCAN": 1.708, "TASK": 1.534, "LAK": 1.659}], "agreement": {"margin": 0.03, "all methods": {"on_each_member's_sign": {"agree": 3, "disagree": 0}, "on_each_pair's_order": {"agree": 3, "disagree": 0}}, "TASK against r²SCAN": {"on_each_member's_sign": {"agree": 3, "disagree": 0}, "on_each_pair's_order": {"agree": 3, "disagree": 0}, "mean_difference": -0.145, "mean_absolute_difference_as_percent_of_the_mean_size": 11.4, "mean_absolute_difference_in_changes_between_members_as_percent_of_their_mean_size": 7.1}, "LAK against r²SCAN": {"on_each_member's_sign": {"agree": 3, "disagree": 0}, "on_each_pair's_order": {"agree": 3, "disagree": 0}, "mean_difference": -0.0403, "mean_absolute_difference_as_percent_of_the_mean_size": 3.2, "mean_absolute_difference_in_changes_between_members_as_percent_of_their_mean_size": 1.8}, "HSE06 against r²SCAN": {"on_each_member's_sign": {"agree": 2, "disagree": 0}, "on_each_pair's_order": {"agree": 1, "disagree": 0}, "mean_difference": -0.079, "mean_absolute_difference_as_percent_of_the_mean_size": 5.4, "mean_absolute_difference_in_changes_between_members_as_percent_of_their_mean_size": 4.3}}}, {"quantity": "the lattice's mean linear strain over the dopants' density, in Å³", "methods_and_checks": ["r²SCAN in VASP 6.6.1 (our patched build): the stress of an ordered supercell, relaxed at the undoped lattice, over the host's stiffness. Against measured lattices, for 17 dopants in Si, Ge, diamond, GaAs, GaSb and two oxides, the median error in the strain over the dopants' density was 0.25 Å³, or 9%, with every sign right, which passed our check. In those oxides, Nb's in SrTiO₃ was 1% too large, and Sn's in In₂O₃ 37% too small. It has no layered host."], "members": [{"member": "1.56% of the In sites (4.8×10²⁰ cm⁻³)", "note": "It takes the site In 24d, beside 6 O. It lowers its site's symmetry to the point group 1. Another site or form lies close, and the other methods might prefer it. ", "r²SCAN": 1.97}, {"member": "3.12% of the In sites (9.5×10²⁰ cm⁻³)", "note": "It takes the site In 24d, beside 6 O. It lowers its site's symmetry to the point group 1. Another site or form lies close, and the other methods might prefer it. ", "r²SCAN": 2.02}, {"member": "6.25% of the In sites (1.9×10²¹ cm⁻³)", "note": "It takes the site In 24d, beside 6 O. It lowers its site's symmetry to the point group 1. Another site or form lies close, and the other methods might prefer it. ", "r²SCAN": 2.06}]}]}